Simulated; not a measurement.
{"formula": "Sc3NiGe3", "space_group": "C2/m", "property": "plasma frequency and Fermi velocity", "method": {"name": "r²SCAN", "program": "The DFT code and BoltzTraP2 26.3.1", "known_error": "In our tests on 28 metals, its plasma frequencies missed the measured ones by 13% in the median and were mostly too high, most of all in the magnets Fe and FeSn, at 1.7 and 2.6 times the measured."}, "notes": ["BoltzTraP2 interpolated the bands from 614 irreducible k-points. The sums over the Fermi surface are at 300 K, without spin–orbit coupling. The plasma frequency is Drude's, unscreened. All electrons are taken to have one mean free path λ, which isn't calculated. Correlations that make electrons heavier are left out."], "structure": {"cell": {"a": 9.961, "b": 4.021, "c": 13.048, "beta": 109.84}, "sites": [["Sc", "4i", 0.0291, 0, 0.3813], ["Sc", "4i", 0.0971, 0, 0.921], ["Sc", "4i", 0.2402, 0, 0.2277], ["Ni", "4i", 0.2583, 0, 0.6001], ["Ge", "4i", 0.363, 0, 0.4524], ["Ge", "4i", 0.3712, 0, 0.9237], ["Ge", "4i", 0.4677, 0, 0.7624]], "relaxed_in": "r²SCAN", "starting_structure": "a calculated one, made by putting other elements into a structure from the Materials Project or the Crystallography Open Database and relaxing it with the learned potential PET-OMat"}, "values": {"plasma_frequency_eV": 2.56, "rms_fermi_velocity_1e5_m_per_s": 3.21, "resistivity_times_mean_free_path_1e-16_ohm_m2": 25.1, "lowest_plasma_frequency_eV": 2.25, "highest_plasma_frequency_eV": 3.09, "resistivity_times_mean_free_path_along_best_axis_1e-16_ohm_m2": 18.2, "resistivity_times_mean_free_path_along_worst_axis_1e-16_ohm_m2": 31.0}, "ground_state": {"method": "r²SCAN", "program": "dft", "energy_above_hull_meV_per_atom": 4, "magnetic_order": "none"}, "notes_on_the_results": {"notes": ["The plasma frequency is 3.09 eV at 5° from [10−1] and 2.25 across that direction, with a root mean square of 2.56. On their own k-mesh, these sums have 0.43 states per eV and atom at the Fermi level.", "The resistivity times λ is 18.2 × 10⁻¹⁶ Ω m² at 7° from [10−1] and 31.0 across that direction, with a harmonic mean of 25.1."]}, "run_times": {"this_property": ["r²SCAN single point with band energies, 5 runs (14 atoms, 200 k-points): from 16 s (bands at 82 k-points) to 39 s (bands at 320 k-points) on 16 vCPUs (AMD EPYC), summing to 2.5 min.", "BoltzTraP2, band interpolation and Boltzmann transport, 3 runs (14 atoms, 9 bands): from 3 s (82 irreducible k-points) to 3 s (614 irreducible k-points) on 4 vCPUs (AMD EPYC), summing to 9 s.", "Together these used 40 vCPU-minutes."]}}